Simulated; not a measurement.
{"formula": "Mg6Pd5Zn", "space_group": "Immm", "property": "relaxed structure and formation energy", "method": {"name": "r²SCAN", "program": "dft", "known_error": "On alloys and other crystals with few anions or none in our tests, it missed measured formation enthalpies by 0.05 eV per atom and volumes by 1.5% on average. Its competing phases and elements may have used any of our builds. Put on one zero, their energies agreed within 0.13 meV per atom in nine of ten, but about one magnetic run in fifty ended in another state."}, "notes": ["A learned potential took the relaxation's first steps, and DFT finished it. No distortion of lower symmetry was looked for, except any that an order of spins or orbitals brings, so the crystal may be unstable against one.", "The hull is built from a list of measured and predicted phases of these elements, in the same method. Most of those were relaxed by a learned potential and then loosely by DFT, which in a few left the potential's cell as it was.", "In our tests the cohesive energies of 22 transition metals missed by 0.4 eV per atom on average, and a compound carries its elements' errors in proportion.", "The states at the Fermi level are averaged over about 0.1 eV.", "A label such as Mg1 counts that element's sites, in the structure's order.", "The formation energy is relative to hcp Mg, fcc Pd (ferromagnetic in r²SCAN, unlike the real metal; the moments lower that metal by about 10 meV per Pd atom) and hcp Zn.", "Our list of phases has no other structure of this formula, so none was compared."], "values": {"formation_energy_eV_per_atom": -0.618, "energy_above_hull_meV_per_atom": 17, "cohesive_energy_eV_per_atom": 3.3, "band_gap_eV": 0.0, "states_at_fermi_level_per_eV_per_atom": 0.32, "unenhanced_sommerfeld_coefficient_mJ_per_K2_per_mol_of_atoms": 0.76, "density_g_per_cm3": 6.45, "volume_Å3_per_atom": 15.94, "magnetic_order": "none", "dimensions_of_bonding": 3, "is_polar": false, "nearest_neighbours_Å": {"Mg–Pd": 2.71, "Mg–Zn": 2.77}, "neighbours": {"Mg1": "6 Pd (2 at 2.71, 2 at 2.72 and 2 at 2.73 Å), 2 Zn at 2.77 Å and 6 Mg (1 at 3.03, 1 at 3.19 and 4 at 3.23 Å)", "Mg2": "7 Pd at 2.73 to 2.78 Å, 1 Zn at 2.80 Å and 6 Mg at 3.07 to 3.23 Å", "Pd1": "8 Mg (4 at 2.72 and 4 at 2.78 Å), 2 Zn at 3.11 Å and 4 Pd at 3.19 Å", "Pd2": "8 Mg (2 at 2.71, 4 at 2.73 and 2 at 2.74 Å) and 6 Pd (2 at 3.11, 2 at 3.19 and 2 at 3.25 Å)", "Pd3": "8 Mg (2 at 2.73, 2 at 2.74 and 4 at 2.76 Å), 2 Pd at 3.11 Å and 2 Zn at 3.17 Å", "Zn": "8 Mg (4 at 2.77 and 4 at 2.80 Å) and 6 Pd (2 at 3.11 and 4 at 3.17 Å)"}, "lowest_mixture_of_other_formulas": [{"formula": "MgPd", "space_group": "Pm-3m", "share_of_atoms": 0.667, "formation_energy_eV_per_atom": -0.717, "structure_is_from": "the Materials Project"}, {"formula": "Mg2PdZn", "space_group": "Cmcm", "share_of_atoms": 0.333, "formation_energy_eV_per_atom": -0.471, "structure_is_by_analogy": true}], "energy_above_that_mixture_meV_per_atom": 17}, "structure": {"cell": {"a": 4.519, "b": 6.222, "c": 13.608}, "sites": [["Mg", "4g", 0, 0.2435, 0], ["Mg", "8l", 0, 0.2533, 0.3299], ["Pd", "2b", 0, 0.5, 0.5], ["Pd", "4i", 0, 0, 0.1653], ["Pd", "4j", 0.5, 0, 0.3368], ["Zn", "2c", 0.5, 0.5, 0]], "relaxed_in": "r²SCAN", "before_relaxation": {"source": "a calculated one from the Alexandria database", "space_group": "Immm", "cell": {"a": 4.564, "b": 6.267, "c": 13.732}, "sites": [["Mg", "4g", 0, 0.243, 0], ["Mg", "8l", 0, 0.2535, 0.3288], ["Pd", "2b", 0, 0.5, 0.5], ["Pd", "4i", 0, 0, 0.1644], ["Pd", "4j", 0.5, 0, 0.3381], ["Zn", "2c", 0.5, 0.5, 0]]}}, "notes_on_the_results": {"notes": ["The relaxed crystal is itself among the listed phases, one from Alexandria.", "No lower state came from starting with parallel spins."]}, "run_times": {"relaxation_and_ground_state": ["The learned potential PET-MAD, first guess at the structure, which DFT may not use (12 atoms): 18 s on 4 vCPUs (AMD EPYC).", "r²SCAN single point, 4 runs (12 atoms): from 14 s (200 k-points, light settings) to 24 s (200 k-points, spin-polarised, light settings) on 4 vCPUs (AMD EPYC), summing to 76 s.", "r²SCAN single point (12 atoms, 480 k-points): 9 s on 16 vCPUs (AMD EPYC).", "r²SCAN relaxation, 2 runs (12 atoms): 5 s (192 k-points, 5 steps) and 21 s (480 k-points, 6 steps) on 16 vCPUs (AMD EPYC).", "r²SCAN single point with band energies (12 atoms, 240 k-points, bands at 220 k-points): 17 s on 16 vCPUs (AMD EPYC).", "Together these used 20 vCPU-minutes."]}}